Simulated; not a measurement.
{"formula": "CdO", "space_group": "Fm-3m", "property": "the optical frequencies, with the atoms that move in each", "method": {"name": "lattice dynamics at Γ, starting from the crystal as relaxed in LAK", "program": "VASP 6.6.1", "run_in": "LAK", "as_run": ["VASP calculated the vibrations at Γ from displacements in LAK, for the relaxed crystal."], "in_general": "The harmonic frequencies at the zone centre of the primitive cell are calculated in the ground state's own method and magnetic order, for a metal or an insulator. They leave out the longitudinal shift, anharmonicity and the rest of the zone, so they can't show that a crystal is stable. Against 15 or more crystals' measurements, r²SCAN's and HSE06's highest frequency was typically 2 or 3% off, more if soft. Our DFT code gives the force constants, or VASP the forces on displaced atoms, from which our own scripts take them. The scripts impose the crystal's symmetry and the acoustic sum rule, and find the modes."}, "notes": ["VASP calculated the vibrations at Γ from displacements in LAK, for the relaxed crystal."], "structure": {"cell": {"a": 4.774}, "sites": [["Cd", "4a", 0, 0, 0], ["O", "4b", 0.5, 0.5, 0.5]], "relaxed_in": "LAK", "starting_structure": "a measured one from the Crystallography Open Database"}, "values": {"lowest_optical_vibration_at_Γ_in_cm⁻¹": 245, "highest_vibration_at_Γ_without_the_longitudinal_shift_in_cm⁻¹": 245}, "notes_on_the_results": {"notes": ["Optical vibrations at Γ in cm⁻¹: 245 (×3). Its kinetic energy is 88% O and 12% Cd. In a polar crystal these are the transverse frequencies.", "Each element's frequency in cm⁻¹, if one of its atoms moved in every primitive cell, all in step, with the other atoms held, as a root mean square over sites and directions: Cd 86 and O 229. That leaves out the forces between an atom and its own copies, the nearest 3.4 Å away, so an atom that moved alone could be far faster. The root mean square of all the frequencies at Γ, with the three acoustic ones as zero, is 173 cm⁻¹."]}, "run_times": {"this_calculation": ["VASP, LAK forces in one displaced cell for Γ phonons, 4 runs (2 atoms, 9×9×9 k-mesh): 21 to 44 s each on 16 vCPUs, summing to 2.2 min."]}}